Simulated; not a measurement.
{"material": "amorphous Y₀.₇Si₀.₃O₁.₆₅ on monolayer MoS₂", "family": "amorphous insulators on monolayer channels", "design": {"channel": "MoS2", "host": "Y", "guest": "Si", "share": 0.3, "nitrogen": 0}, "what": "one periodic stack of amorphous Y₀.₇Si₀.₃O₁.₆₅ and monolayer MoS₂, with two interfaces", "formula": "Mo12Y30H8O75S24Si13", "method": "A stack is periodic, with one perfect trigonal prismatic sheet of 12 formula units between the two faces of a film of the insulator. The film was melted and quenched alone by the learned potential PET-MAD, with every mass set to 25 u, and four hydrogens on each face, which extra anions balance (two H₂O in an oxide). Restraints kept it within 21 Å, the anions apart, and each hydrogen on an anion near its face. That potential, with D3's dispersion, laid the sheet on the film and set the stack's height. Then r²SCAN+rVV10 relaxed its atoms for up to about eight steps at Γ, and r²SCAN at one other k-point lined up the sheet and the film's middle by the potentials at their atoms. The insulator's edges are medians over 6 cells of the glass alone, which PET-MAD quenched and r²SCAN relaxed. They are from PBE0 with 1/ε∞ of exact exchange, in one snapshot of PET-MAD's zero-point and 300 K vibrations. The sheet is cut from the 2H crystal, as r²SCAN+rVV10 relaxes that. Its edges are the free sheet's in HSE06, each moved as spin–orbit coupling moves r²SCAN's. The code is our DFT code, but for the crystal, the spin–orbit shifts and the glass's ε∞, which are VASP's.", "check_against_measurements": {"summary": "This method failed its check, against 20 barriers for holes by photoemission on MoS₂ and WS₂ of one or more layers. A change of insulator was 1.31 eV off (root mean square), where 0.5 was allowed and predicting no change gives 1.28. The values were 1.0 eV off, and the worst, one each of TiO₂ and ZnO, 2.5 eV. Three changes of channel on silica were 0.95 eV off, against 0.57. Six conduction edges by internal photoemission were from 0.4 eV too low to 1.4 eV too high. These figures are from before hydrogen was tethered to the anions in the melt. The channel's gap, which the barrier for electrons subtracts, is unchecked, as are the density, the permittivity and the bonds.", "properties": {}}, "caveats": ["The barriers rest on the dipoles of the film's faces, which the potential and the assumed amount of hydrogen set, and the standard errors leave that out. The potential feels no long-range field, and nothing keeps a film unpolarised. So a stack's barriers are for the film's middle, between faces whose own can differ by 2 eV. An insulator that is grown on a sheet may meet it quite differently, and its screening of the sheet's gap isn't included.", "A stack has a gap if r²SCAN gives it over 0.3 eV at its one k-point. The others are averaged in, and the mean is unsound if they are the majority.", "By our own rule, a cell is partly crystallised if its cations' strongest Bragg peak is over half a perfect crystal's. Glassy ones have 0.15 to 0.4 of it, and some lie between.", "The hybrid's gaps of these glasses can miss those of real films by about 2 eV either way. Silica's is 9.9 eV against a measured 8.9 (Afanas'ev and Stesmans, 2000).", "The quick quench leaves defects in some films, such as molecules of water, or silicon with under four anions."], "this_stack": {"electron_barrier_ev": 3.375, "hole_barrier_ev": 1.087, "r2scan_gap_at_one_k_point_ev": 1.734}, "mean_of_all_stacks": {"electron_barrier_ev": 3.145, "hole_barrier_ev": 1.318, "percent_with_a_gap": 100.0}, "partly_crystallised": false, "strongest_bragg_peak_of_the_cations": 0.208, "closest_pair_across_without_hydrogen": {"atoms": "S–O", "angstrom": 2.88}, "hydrogens_on_no_anion": 0, "quench_ps": 14.4, "structure_from_learned_potential": {"lattice_angstrom": [[11.0, 0.0, 0.0], [-5.5, 9.526, 0.0], [0.0, 0.0, 24.719]], "sites_fractional": [["Mo", 0.1749, 0.6741, 0.0657], ["S", 0.8433, 0.3426, 0.0042], ["S", 0.842, 0.3415, 0.1305], ["Mo", 0.3437, 0.0115, 0.0658], ["S", 0.0083, 0.6742, 0.0033], ["S", 0.0104, 0.6767, 0.1291], ["Mo", 0.1761, 0.1764, 0.0668], ["S", 0.8422, 0.8418, 0.0038], ["S", 0.8441, 0.8433, 0.1296], ["Mo", 0.3424, 0.509, 0.0674], ["S", 0.0094, 0.1767, 0.0042], ["S", 0.009, 0.1754, 0.1301], ["Mo", 0.5114, 0.8436, 0.0661], ["S", 0.1742, 0.5055, 0.0043], ["S", 0.1756, 0.5099, 0.1298], ["Mo", 0.5107, 0.3425, 0.0677], ["S", 0.1761, 0.0107, 0.0028], ["S", 0.1761, 0.0096, 0.1287], ["Mo", 0.6771, 0.6755, 0.0673], ["S", 0.3452, 0.3443, 0.0056], ["S", 0.3427, 0.3425, 0.1303], ["Mo", 0.8428, 0.0092, 0.0667], ["S", 0.5104, 0.6759, 0.0047], ["S", 0.5101, 0.6772, 0.1298], ["Mo", 0.6762, 0.1763, 0.0666], ["S", 0.3432, 0.8436, 0.0036], ["S", 0.3439, 0.8424, 0.1269], ["Mo", 0.843, 0.5082, 0.0671], ["S", 0.511, 0.1782, 0.0036], ["S", 0.5096, 0.1749, 0.1296], ["Mo", 0.0097, 0.8423, 0.066], ["S", 0.6765, 0.5086, 0.0047], ["S", 0.6774, 0.5096, 0.1303], ["Mo", 0.0081, 0.3416, 0.0675], ["S", 0.6772, 0.01, 0.0031], ["S", 0.6759, 0.0095, 0.1292], ["Y", 0.9583, 0.9642, 0.7567], ["O", 0.6661, 0.2178, 0.5381], ["O", 0.6404, 0.0214, 0.3461], ["Y", 0.5365, 0.0455, 0.4719], ["Y", 0.4957, 0.6416, 0.3375], ["O", 0.9872, 0.9323, 0.6692], ["Si", 0.9544, 0.7555, 0.5843], ["O", 0.3317, 0.8792, 0.4337], ["Y", 0.2845, 0.4797, 0.8531], ["Y", 0.7012, 0.6576, 0.8149], ["Y", 0.2717, 0.9483, 0.6998], ["Y", 0.4434, 0.4705, 0.5773], ["O", 0.4748, 0.4813, 0.2775], ["O", 0.8964, 0.0554, 0.5031], ["O", 0.7694, 0.948, 0.7254], ["O", 0.1166, 0.8784, 0.581], ["Y", 0.3574, 0.3475, 0.4438], ["O", 0.5744, 0.5141, 0.3842], ["Y", 0.8609, 0.1726, 0.5761], ["O", 0.8469, 0.812, 0.5746], ["O", 0.7779, 0.5268, 0.3016], ["O", 0.7018, 0.9932, 0.6175], ["O", 0.772, 0.2048, 0.7631], ["O", 0.6638, 0.6496, 0.7241], ["Y", 0.3305, 0.269, 0.7249], ["O", 0.0225, 0.3788, 0.5244], ["O", 0.0437, 0.1363, 0.5973], ["Y", 0.0089, 0.2942, 0.7631], ["O", 0.7581, 0.8613, 0.8606], ["Y", 0.6235, 0.0182, 0.7095], ["O", 0.0988, 0.7386, 0.3744], ["O", 0.7693, 0.4977, 0.8249], ["Y", 0.5408, 0.8023, 0.8808], ["O", 0.3489, 0.2503, 0.3607], ["O", 0.6172, 0.4129, 0.5937], ["O", 0.3093, 0.4023, 0.7781], ["Y", 0.0005, 0.9657, 0.4001], ["O", 0.497, 0.7872, 0.6751], ["Y", 0.1905, 0.0721, 0.8463], ["O", 0.533, 0.571, 0.8865], ["O", 0.0999, 0.4659, 0.3134], ["O", 0.619, 0.5422, 0.4885], ["O", 0.2306, 0.8745, 0.8424], ["O", 0.0846, 0.4746, 0.8193], ["O", 0.361, 0.2477, 0.5273], ["O", 0.9328, 0.7865, 0.8048], ["Si", 0.2497, 0.1535, 0.3125], ["Si", 0.7004, 0.1765, 0.3729], ["Y", 0.936, 0.5262, 0.3595], ["O", 0.3825, 0.9754, 0.5376], ["O", 0.2571, 0.1244, 0.6457], ["Y", 0.4617, 0.1643, 0.5873], ["Y", 0.4708, 0.844, 0.5884], ["Si", 0.1927, 0.5162, 0.3685], ["Y", 0.1214, 0.0754, 0.5265], ["O", 0.95, 0.3094, 0.6462], ["O", 0.296, 0.4592, 0.5038], ["O", 0.0302, 0.1293, 0.8164], ["Si", 0.3724, 0.9915, 0.271], ["Y", 0.6474, 0.2792, 0.8012], ["O", 0.0716, 0.9076, 0.4702], ["O", 0.4307, 0.973, 0.7618], ["Si", 0.6366, 0.9771, 0.2814], ["O", 0.304, 0.4652, 0.3784], ["Y", 0.1767, 0.8004, 0.5044], ["O", 0.3447, 0.9329, 0.3314], ["O", 0.94, 0.6408, 0.5389], ["O", 0.1186, 0.0075, 0.3265], ["O", 0.7578, 0.177, 0.4331], ["O", 0.309, 0.6886, 0.3623], ["O", 0.5474, 0.2972, 0.7293], ["O", 0.2415, 0.8864, 0.2337], ["O", 0.8141, 0.297, 0.3332], ["O", 0.5795, 0.8995, 0.5066], ["O", 0.3172, 0.6638, 0.905], ["O", 0.7883, 0.0709, 0.255], ["Y", 0.7277, 0.8194, 0.6535], ["O", 0.5167, 0.9747, 0.8608], ["Y", 0.9808, 0.2425, 0.4466], ["O", 0.8003, 0.5221, 0.4283], ["O", 0.5648, 0.6982, 0.5787], ["O", 0.375, 0.1447, 0.2747], ["Si", 0.9945, 0.6203, 0.6799], ["Y", 0.7197, 0.8229, 0.5094], ["O", 0.175, 0.4797, 0.7063], ["Y", 0.6683, 0.4793, 0.6814], ["Si", 0.3951, 0.9806, 0.8267], ["O", 0.0752, 0.4738, 0.4151], ["O", 0.5246, 0.0186, 0.2519], ["Y", 0.561, 0.3474, 0.3241], ["Si", 0.0918, 0.0942, 0.6521], ["O", 0.4425, 0.4495, 0.6662], ["Y", 0.4156, 0.6019, 0.7251], ["O", 0.2081, 0.0513, 0.7591], ["O", 0.7691, 0.7611, 0.4223], ["O", 0.5764, 0.8104, 0.283], ["O", 0.8982, 0.6657, 0.6423], ["Si", 0.1878, 0.4929, 0.5367], ["Y", 0.9688, 0.2285, 0.2956], ["Si", 0.6994, 0.5912, 0.4296], ["O", 0.1088, 0.7374, 0.7199], ["O", 0.0944, 0.1871, 0.7035], ["O", 0.1941, 0.2458, 0.2758], ["Y", 0.7516, 0.4429, 0.5226], ["O", 0.2674, 0.2771, 0.8893], ["O", 0.0747, 0.58, 0.6346], ["O", 0.9525, 0.1305, 0.3689], ["O", 0.5721, 0.2065, 0.3842], ["O", 0.4592, 0.0168, 0.6476], ["O", 0.2474, 0.6599, 0.5368], ["O", 0.2153, 0.4595, 0.6007], ["O", 0.4231, 0.1429, 0.8374], ["Si", 0.102, 0.4483, 0.6481], ["Y", 0.0018, 0.6296, 0.8022], ["Si", 0.2666, 0.8133, 0.3759], ["O", 0.4752, 0.6793, 0.8079], ["O", 0.879, 0.5071, 0.7206], ["O", 0.1449, 0.1802, 0.447], ["H", 0.7935, 0.6028, 0.278], ["H", 0.5006, 0.5132, 0.2407], ["H", 0.2632, 0.8489, 0.2021], ["H", 0.2744, 0.3398, 0.2697], ["H", 0.2614, 0.7079, 0.8989], ["H", 0.3586, 0.3062, 0.9045], ["H", 0.5581, 0.5392, 0.9186], ["H", 0.8403, 0.9538, 0.8575]]}, "structure_after_r2scan": {"lattice_angstrom": [[11.0, 0.0, 0.0], [-5.5, 9.526, 0.0], [0.0, 0.0, 24.719]], "sites_fractional": [["Mo", 0.2001, 0.6946, 0.0672], ["S", 0.8672, 0.3619, 0.0051], ["S", 0.8656, 0.3614, 0.1316], ["Mo", 0.3669, 0.0296, 0.0675], ["S", 0.0332, 0.6948, 0.0042], ["S", 0.0342, 0.6959, 0.1306], ["Mo", 0.2, 0.196, 0.068], ["S", 0.8669, 0.8622, 0.0045], ["S", 0.8677, 0.8624, 0.1311], ["Mo", 0.3667, 0.5293, 0.0684], ["S", 0.0335, 0.1958, 0.005], ["S", 0.0328, 0.1942, 0.1318], ["Mo", 0.5345, 0.863, 0.067], ["S", 0.1981, 0.5254, 0.0054], ["S", 0.2002, 0.5295, 0.1316], ["Mo", 0.5343, 0.3624, 0.0689], ["S", 0.2003, 0.0304, 0.004], ["S", 0.2, 0.0295, 0.1305], ["Mo", 0.7009, 0.696, 0.068], ["S", 0.3687, 0.3633, 0.0062], ["S", 0.3666, 0.3624, 0.1319], ["Mo", 0.8667, 0.0285, 0.0679], ["S", 0.5338, 0.6959, 0.0048], ["S", 0.5343, 0.6969, 0.1311], ["Mo", 0.6995, 0.195, 0.0679], ["S", 0.3664, 0.8628, 0.0041], ["S", 0.3689, 0.862, 0.1291], ["Mo", 0.8672, 0.5288, 0.0681], ["S", 0.5339, 0.1968, 0.0047], ["S", 0.5329, 0.1944, 0.1315], ["Mo", 0.034, 0.8625, 0.0674], ["S", 0.7, 0.5283, 0.0051], ["S", 0.7013, 0.5299, 0.1317], ["Mo", 0.0329, 0.3612, 0.0689], ["S", 0.7015, 0.0299, 0.004], ["S", 0.6995, 0.028, 0.1306], ["Y", 0.9531, 0.9544, 0.7569], ["O", 0.6604, 0.2086, 0.5391], ["O", 0.6356, 0.0182, 0.3467], ["Y", 0.5315, 0.0397, 0.4722], ["Y", 0.4906, 0.6367, 0.3396], ["O", 0.9822, 0.9227, 0.6696], ["Si", 0.9481, 0.7468, 0.5834], ["O", 0.3256, 0.8764, 0.4329], ["Y", 0.272, 0.4784, 0.8486], ["Y", 0.6872, 0.6477, 0.814], ["Y", 0.2643, 0.9431, 0.7015], ["Y", 0.4407, 0.4658, 0.5749], ["O", 0.4682, 0.4778, 0.2784], ["O", 0.8898, 0.0493, 0.5026], ["O", 0.7701, 0.9508, 0.724], ["O", 0.1099, 0.8708, 0.5796], ["Y", 0.3482, 0.3377, 0.443], ["O", 0.5636, 0.5028, 0.3854], ["Y", 0.8543, 0.1664, 0.5763], ["O", 0.8411, 0.8041, 0.5743], ["O", 0.7706, 0.5246, 0.3016], ["O", 0.6944, 0.9868, 0.6162], ["O", 0.7573, 0.1947, 0.7615], ["O", 0.6568, 0.6451, 0.7228], ["Y", 0.3242, 0.266, 0.7222], ["O", 0.0147, 0.3726, 0.5246], ["O", 0.0342, 0.1248, 0.597], ["Y", 0.9851, 0.2757, 0.7589], ["O", 0.7484, 0.8546, 0.86], ["Y", 0.612, 0.0083, 0.7092], ["O", 0.0937, 0.7327, 0.373], ["O", 0.7529, 0.4868, 0.8225], ["Y", 0.5317, 0.8014, 0.8778], ["O", 0.3411, 0.2421, 0.3595], ["O", 0.6122, 0.4063, 0.5921], ["O", 0.3417, 0.4073, 0.7814], ["Y", 0.9928, 0.9602, 0.3996], ["O", 0.4941, 0.7825, 0.6746], ["Y", 0.191, 0.0853, 0.8464], ["O", 0.5219, 0.5728, 0.8863], ["O", 0.0938, 0.4621, 0.3132], ["O", 0.6138, 0.5378, 0.4891], ["O", 0.2258, 0.8874, 0.8477], ["O", 0.0713, 0.4605, 0.8149], ["O", 0.3546, 0.2391, 0.526], ["O", 0.916, 0.7706, 0.8031], ["Si", 0.2418, 0.1464, 0.3113], ["Si", 0.6948, 0.1744, 0.3726], ["Y", 0.9289, 0.5213, 0.3592], ["O", 0.3767, 0.9684, 0.5375], ["O", 0.2496, 0.1149, 0.6447], ["Y", 0.4546, 0.1566, 0.5878], ["Y", 0.4635, 0.837, 0.5878], ["Si", 0.186, 0.511, 0.3685], ["Y", 0.1142, 0.0669, 0.5259], ["O", 0.9474, 0.3014, 0.6483], ["O", 0.2864, 0.45, 0.5026], ["O", 0.0233, 0.1268, 0.8146], ["Si", 0.3688, 0.9875, 0.2697], ["Y", 0.6327, 0.2705, 0.7979], ["O", 0.0617, 0.8984, 0.4693], ["O", 0.4243, 0.9739, 0.7649], ["Si", 0.6314, 0.9716, 0.2824], ["O", 0.2961, 0.4581, 0.378], ["Y", 0.1707, 0.7941, 0.5036], ["O", 0.3392, 0.9244, 0.3293], ["O", 0.934, 0.6317, 0.5382], ["O", 0.1101, 0.0007, 0.3252], ["O", 0.7537, 0.1787, 0.4328], ["O", 0.3042, 0.6833, 0.363], ["O", 0.5379, 0.2854, 0.7234], ["O", 0.2408, 0.8872, 0.2294], ["O", 0.8068, 0.2926, 0.3317], ["O", 0.5711, 0.8899, 0.5049], ["O", 0.3071, 0.6618, 0.9032], ["O", 0.783, 0.0634, 0.2556], ["Y", 0.7243, 0.8172, 0.6528], ["O", 0.5091, 0.9785, 0.8644], ["Y", 0.975, 0.2373, 0.447], ["O", 0.7933, 0.517, 0.4278], ["O", 0.5598, 0.693, 0.5783], ["O", 0.3664, 0.1372, 0.273], ["Si", 0.9896, 0.6126, 0.6801], ["Y", 0.7134, 0.8161, 0.5092], ["O", 0.1774, 0.4645, 0.7066], ["Y", 0.6611, 0.4738, 0.6791], ["Si", 0.3886, 0.9856, 0.8298], ["O", 0.0685, 0.4692, 0.4151], ["O", 0.5213, 0.0142, 0.2516], ["Y", 0.5547, 0.3431, 0.3236], ["Si", 0.0848, 0.0847, 0.6517], ["O", 0.4388, 0.4442, 0.6632], ["Y", 0.4165, 0.5971, 0.7231], ["O", 0.2023, 0.0492, 0.7596], ["O", 0.7568, 0.7531, 0.4207], ["O", 0.569, 0.8045, 0.2844], ["O", 0.8944, 0.6565, 0.6415], ["Si", 0.1807, 0.4856, 0.5364], ["Y", 0.9635, 0.2243, 0.2959], ["Si", 0.6908, 0.584, 0.4297], ["O", 0.0998, 0.7308, 0.721], ["O", 0.0884, 0.179, 0.7028], ["O", 0.1884, 0.2409, 0.2749], ["Y", 0.746, 0.4336, 0.5215], ["O", 0.2562, 0.2849, 0.8928], ["O", 0.0757, 0.5728, 0.6374], ["O", 0.947, 0.1275, 0.3689], ["O", 0.5648, 0.2023, 0.3831], ["O", 0.448, 0.0048, 0.6478], ["O", 0.2401, 0.6525, 0.5364], ["O", 0.2098, 0.4504, 0.6001], ["O", 0.42, 0.1503, 0.8377], ["Si", 0.1012, 0.4393, 0.6493], ["Y", 0.9812, 0.6122, 0.8009], ["Si", 0.2616, 0.8082, 0.3753], ["O", 0.4641, 0.6835, 0.8055], ["O", 0.8721, 0.4964, 0.7195], ["O", 0.1366, 0.1706, 0.4461], ["H", 0.7867, 0.6028, 0.2793], ["H", 0.4951, 0.512, 0.2419], ["H", 0.2434, 0.807, 0.2156], ["H", 0.2688, 0.3357, 0.2702], ["H", 0.2568, 0.7121, 0.8974], ["H", 0.3517, 0.3222, 0.905], ["H", 0.5468, 0.5421, 0.9188], ["H", 0.8313, 0.9465, 0.8569]]}, "definitions": "The barrier for holes is the channel's valence edge less the insulator's, and that for electrons is the insulator's conduction edge less the channel's. By our own rule, the glass's valence edge passes over one filled level for every 20 anions, which in oxides usually puts it 0.2 to 0.7 eV under the highest, and with nitrogen can put it further. Its conduction edge passes over up to as many empty levels that are spread over fewer than ten atoms.", "run_times": ["r²SCAN and HSE06 on the channel in our DFT code, 2 runs (3 to 12 atoms): 8 to 30 s each on 16 vCPUs (AMD EPYC, Intel Xeon).", "melt, quench and vibrations of the glass with PET-MAD, 6 runs (106 atoms): 1,943 to 2,225 s each on 4 vCPUs (AMD EPYC).", "r²SCAN relaxation of the glass in our DFT code, 6 runs (106 atoms): 108 to 1,017 s each on 16 vCPUs (AMD EPYC, Intel Xeon).", "levels of the glass in our DFT code, once with HSE06 and twice with dielectric-dependent PBE0, 6 runs (106 atoms): 289 to 596 s each on 16 vCPUs (AMD EPYC, Intel Xeon).", "melt and quench of the film with PET-MAD, 16 runs (126 atoms): 1,366 to 2,150 s each on 4 vCPUs (AMD EPYC).", "relaxation of the sheet on the film with PET-MAD and D3, 16 runs (162 atoms): 492 to 650 s each on 4 vCPUs (AMD EPYC).", "r²SCAN+rVV10 relaxation of the stack in our DFT code, 16 runs (162 atoms): 65 to 199 s each on 16 vCPUs (AMD EPYC, Intel Xeon)."]}